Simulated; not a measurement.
{"formula": "Zn2TeSe", "space_group": "P3m1", "property": "refractive index and optical absorption", "method": {"name": "r²SCAN+rVV10 by independent particles, moved to HSE06's gap, without excitons, local fields, phonons or spin–orbit coupling", "program": "dft", "known_error": "In our tests on 54 crystals with direct gaps over 1.2 eV, it missed the refractive index measured below the gap by 3% on average, while Abbe numbers were about a quarter too high, and absorption near the edge was often only half the measured."}, "notes": ["If p, d or f levels of Te form a band edge, spin–orbit coupling mixes them, which can shrink the spread between polarisations.", "The onsets share the error of HSE06's gap. In our tests on 150 semiconductors to which it gave 1 to 4 eV, HSE06 missed the measured gap by 0.3 eV on average, and was up to about 1 eV too narrow in ionic ones.", "The remaining notes are on the crystal's structure and ground state.", "Without spin–orbit coupling, a narrow gap in r²SCAN+rVV10 of a compound of Sb, Te, Hg or Tl can be too wide as well as too narrow.", "With spin–orbit coupling a gap in r²SCAN+rVV10 is usually too narrow, so it needn't be nearer the real one than the gap without."], "caution": "Some of these results are doubtful; see the notes after them.", "structure": {"cell": {"a": 4.139, "c": 6.809}, "sites": [["Zn", "1a", 0, 0, 0], ["Zn", "1b", "1/3", "2/3", 0.4679], ["Te", "1a", 0, 0, 0.613], ["Se", "1b", "1/3", "2/3", 0.1092]], "relaxed_in": "r²SCAN+rVV10", "starting_structure": "a calculated one from the Alexandria database"}, "values": {"refractive_index_at_long_wavelengths": 2.6, "electronic_permittivity": 6.79, "refractive_index_at_589_nm": 2.81, "refractive_index_at_589_nm_by_polarisation": {"across c": 2.76, "along c": 2.93}, "birefringence_at_long_wavelengths": 0.032, "birefringence_at_589_nm": 0.168, "abbe_number": null, "onset_of_direct_absorption_at_1_per_μm_eV": 2.02, "onset_above_band_gap_eV": 0.51, "onset_of_direct_absorption_at_10_per_μm_eV": 3.59, "direct_absorption_at_589_nm_per_μm": 1.5, "efficiency_of_an_ideal_solar_cell_0.5_μm_thick_by_direct_absorption_percent": 20.8}, "ground_state": {"method": "r²SCAN+rVV10", "program": "dft", "energy_above_hull_meV_per_atom": 36, "magnetic_order": "none"}, "notes_on_the_results": {"notes": ["Every transition is moved up by 0.51 eV, which makes the least direct gap 1.50 eV, as in HSE06. That is also its band gap.", "The transition across r²SCAN+rVV10's least direct gap, at Γ, is allowed: its Kane energy 2|p|²/m is 1.53 eV, as a mean over polarisations (2.3 across c and 0.00 along c). That is summed over the 2 transitions within about 0.03 eV of the lowest.", "Direct absorption that is under 1 per μm, but can still matter in a thick piece, begins at the least direct gap of 1.50 eV.", "Some polarisation reaches 1 per μm at 1.89 eV, and at 2.02 eV all of them do, a spread of 0.13 eV. By axis, it is first reached at 1.89 eV across c and 2.02 eV along c.", "Up to 9 eV, the mean ε₂, smoothed, has peaks of 13 at 5.2 eV and 12 at 6.3 eV.", "Light of 589 nm lies above the direct gap, so the index there is the real part of a complex one, which we haven't tested and which can change fast with the wavelength. The mean index rises by 0.1079 from 656 to 486 nm, for an Abbe number of 16.8, which doesn't count, since the crystal absorbs at or near those wavelengths.", "Sunlight (AM1.5G) offers 28.9 mA/cm² above the band gap of 1.50 eV, of which a film 500 nm thick on a mirror, with no reflection at its front, absorbs 18.9. With only the radiative loss of a perfect absorber with that gap, a film's efficiency would be 20.8%.", "Spin–orbit coupling, which is left out, narrows the least direct gap by 0.29 eV, and may move the onsets by as much. The absorption at 589 nm could then be much stronger.", "The remaining notes are on the crystal's structure and ground state.", "Another structure of this formula, one from Alexandria in space group I-42d, lies 22 meV per atom below the crystal."]}, "run_times": {"this_property": ["HSE06 single point (4 atoms, 196 k-points): 12 s on 16 vCPUs (AMD EPYC).", "r²SCAN+rVV10 single point with independent-particle optics, 2 runs (4 atoms, 375 k-points): 16 s (1 k-point for the optics, 7 empty bands) and 3.2 min (20 empty bands) on 4 vCPUs (AMD EPYC).", "Together these used 17 vCPU-minutes."]}}